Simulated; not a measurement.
{"film": "amorphous In–Ga–Zn oxide (In:Ga:Zn = 4:1:1)", "defect": "one H in an oxygen vacancy", "series": "Single H atoms in oxygen vacancies in amorphous In–Ga–Zn oxide (In:Ga:Zn = 4:1:1), from site to site", "method": "Plane-wave PAW DFT in our DFT code, at the one k-point (¼, ¼, ¼) and at the film's own fixed lattice. r²SCAN found the structures, with the middle of a smooth cutoff at 330 eV in the searches and then at 540 eV. HSE06, DD-PBE0 and HISS are single points at those structures, at 510 eV. DD-PBE0 has 1/ε∞ = 0.257 of exact exchange, by the film's calculated ε∞, and HISS is a double range-separated hybrid. An even number of electrons was relaxed without spin, and then tested for a lower magnetic state in r²SCAN, but in the hybrids only at saddles with a narrow gap. \"HSE06, relaxed\" is no single point, but has each structure converged again in HSE06. At each charge DFT relaxed starting structures about the site, and for a full shell that stayed there a learned potential proposed more. The lowest form at the site was taken, which needn't be the lowest in the cell. Where hops were searched, it then settled, step by step, into any lower minimum that it reaches with its electrons kept, either over less than 0.2 eV or, if that minimum is no hop away, by a way no higher than its lowest hop. Values are for the settled form unless they say otherwise. Only forms with the H on metal were searched, and a hydroxyl beside trapped electrons may lie lower. Further electrons count as the defect's if a metal within 4.2 Å of the H has a good share of them, so their trap may be a new bond beside it. Some starts at −1 moved metals or an O by 1 to 3 Å to make room for one, and how fast such a form arises is unknown. The learned potential followed up only the first round of those starts, and only where that gave a new or lower form. A formation energy has the Fermi level at the conduction edge, counts O from ½O₂ and H from ½H₂ at rest, and has Kumagai and Oba's correction for a charge's images. A level (q/q′) is the Fermi level at which those charges tie. Levels are counted from the same method's conduction edge in the perfect cell, with its atoms at rest, so a negative one is in the gap and a positive one in the band. That edge is at Γ, from a 2×2×2 mesh. Electrons that spread over more than a quarter of the atoms are the band's, and give no value. Atoms' shares and charges, lengths and harmonic wavenumbers are r²SCAN's. A free energy adds the ideal gas and three modes for each atom that comes or goes, and no other change in the film's vibrations or edges. To see whether the glass itself had relaxed, each full shell's form was undone, with any missing O put back in the best of up to 25 holes. A form one hop away wasn't, and may include such a gain. It's the end of one of the lowest few hops, and others may end lower. In, Ga and Zn count as bonded to O within 2.65, 2.35 and 2.5 Å, and to H within 2.45, 2.2 and 2.25. A bond to O is broken or made if it passes that by 0.15 Å on both sides. Coordinates are in Å from the O, the vacant site, the H or the middle of two H.", "film's_making": "The film is modelled by 7 cubic, periodic and stoichiometric cells of 174 atoms, with no surface and no hydrogen of their own. A learned potential cooled each from a melt, at 10 K/ps from 1,900 to 700 K, at no pressure. 1 more of this film's cells was dropped for beginning to crystallise. r²SCAN relaxed the cells to zero pressure, though a cube keeps a shear stress of about 1 GPa, and aged them: it put a vacancy (neutral, and +2) or a proton at each O, or a hydride beside each metal atom, relaxed, undid that and relaxed again, and kept any form that was over 0.04 eV lower with no O–O or metal–metal bond. A wider search can still find lower ones. A sputtered or ALD film isn't made so, and its structure may differ.", "known_errors": "At 34 sites r²SCAN's search was repeated with twice the effort and another seed. Of their 60 forms, 49 kept their energy within 0.05 eV. Seven came out lower, by up to 0.4 eV (about 30% of r²SCAN's gap), and four higher, by up to 0.75. Forms in five compositions were relaxed again in cells eight times as large, in r²SCAN at the lower cutoff and with no new search. Some bare vacancies then gave their electrons to the band, and fell by 0.4 to 1.5 eV (30% of r²SCAN's gap or more), so the small cell can hold forms that a film wouldn't. They were all three neutral ones whose filled level lay within 0.3 eV of the conduction edge, three of 13 from there to 0.7, and seven of nine at +1 within 0.6, but none of 13 deeper forms. With electrons kept at the defect, 39 levels moved by 0.05 eV (root mean square; 4% of that gap), and 81 formation energies by 0.06, but 20 others, in which more than five atoms move over 0.5 Å, by 0.18 (15%). At the same structures, 16 r²SCAN levels differed in VASP by 0.04 eV, and 40 formation energies by 0.07 (root mean squares; 3 and 5% of the gap). From each method's conduction edge, 29 levels lay on average 0.57 eV higher in r²SCAN than in the RPA with G₀W₀'s edge, and 0.40 higher in HSE06 (19 and 14% of G₀W₀'s gap). DD-PBE0's and HISS's differed from the RPA's by 2 and 5% of it (root mean squares), though their gaps are 17% wider. Those tests were made before starts that rearrange the film were added at −1. With about twice the starts, that form's energy then stayed within 0.05 eV at 11 of 16 sites, fell at two, by up to 0.7 eV (about half of r²SCAN's gap), and rose at three, by up to 0.5. In cells eight times as large, 20 forms with two electrons trapped beside one H were relaxed again too. Five of the nine whose filled level lay over r²SCAN's conduction edge or within 0.3 eV of it gave them to the band, but none of 11 deeper ones. With their electrons kept, their levels moved by 0.05 eV (root mean square; 3% of r²SCAN's gap). ", "lab_check": "We found no measured thermodynamic level or formation energy of this defect in an amorphous film, so those and their trends with composition are unchecked. In crystalline ZnO, r²SCAN makes H on an O site a shallow donor, as is observed. Five of hydrogen's harmonic wavenumbers in crystalline ZnO and In₂O₃ were 5.3% from measured ones in r²SCAN (root mean square, with the stretches' anharmonicity taken out), which just misses our bar of 5%. This defect's two were 8% low and 5% high. HSE06's gap of amorphous InGaZnO₄ is 21% under measured ones, and DD-PBE0's and HISS's are 8 to 9% over.", "cell": {"atoms": "In48 Ga12 Zn12 O102", "side_Å": 13.17, "film's_density_g/cm³": 6.37}, "site": "cell 5, site 103 (In3), an O that was chosen at random, apart from its cell's others", "that_O_in_the_perfect_film": {"its_metals_(and_how_many_O_each_has)": "In at 2.11 Å (5 O), In at 2.11 Å (5 O), In at 2.11 Å (6 O)", "Bader_charge_e": -1.3, "electron's_potential_energy_over_the_mean_at_O_eV": 0.08, "atoms_within_3.5_Å_xyz": "O 0.00 0.00 0.00; In 0.45 2.00 -0.49; In 0.13 -1.46 -1.52; In -1.48 -0.88 1.22; In 2.72 -0.18 0.54; O -0.79 -2.69 0.02; O 2.02 1.76 0.88; O 2.32 -1.11 -1.31; O -1.36 -0.64 -2.65; O -1.13 2.05 -2.03; O -3.16 0.14 0.15; O -1.93 0.77 2.54; O 2.22 -1.97 1.54; O -0.42 -1.81 2.85; In -2.77 0.75 -1.83; O -0.96 3.25 0.47; O 1.64 1.99 -2.25"}, "cell's_gap_eV": {"r²SCAN": 1.22, "HSE06": 2.22, "DD-PBE0": 2.98, "HISS": 3.11, "HSE06, relaxed": 2.3}, "calculated_static_permittivity_in_the_correction": 14.0, "charges": [{"charge": "+1", "starting_structures": "26", "hydrogen_is": "H on metal", "hydrogen": [{"nearest_O_Å": 2.714, "its_metals": "In at 2.06 Å (5 O), In at 2.12 Å (4 O), In at 2.19 Å (4 O)", "Bader_charge_e": -0.51}], "from_the_chosen_site_Å": 0.28, "film's_change": {"furthest_move": "O by 0.30 Å"}, "atoms_within_3.5_Å_xyz": "H 0.00 0.00 0.00; In -1.28 -0.97 1.29; In 0.70 1.95 -0.44; In 0.38 -1.55 -1.50; O -0.49 -2.67 0.10; O 2.07 1.49 1.03; O -1.13 -0.70 -2.53; O -0.86 1.95 -1.94; O -2.89 0.03 0.20; O 2.47 -1.12 -1.19; O -1.67 0.70 2.58; In -2.56 0.70 -1.78; In 3.15 -0.27 0.64; O -0.69 3.17 0.53; O -0.15 -1.85 2.89; O 1.90 1.95 -2.16", "H's_wavenumbers_cm⁻¹": [1061, 793, 719], "formation_energy_eV": {"r²SCAN": 3.12, "HSE06": 3.09, "DD-PBE0": 3.43, "HISS": 3.72, "HSE06, relaxed": 3.13}, "of_which_the_images'_correction_in_r²SCAN_eV": 0.1, "a_lower_form_one_hop_away": {"hop": "from H on metal to a hydroxyl", "barrier_in_r²SCAN_eV": 1.24, "formation_energy_eV": {"r²SCAN": 2.93, "HSE06": 2.78, "DD-PBE0": 3.14, "HISS": 3.5, "HSE06, relaxed": 2.82}}, "to_add_for_a_free_energy_eV": {"for its O, against 0.2 bar of O₂": {"100 °C": -0.38}, "for its H, against 0.05 bar of H₂": {"100 °C": 0.27, "250 °C": 0.39}, "note": "Those two gases can't be in equilibrium together. In H₂, water sets a far lower potential for O, which wasn't calculated."}}, {"charge": "0", "starting_structures": "5, of which 4 gave electrons to the conduction band", "hydrogen_is": "H on metal", "hydrogen": [{"nearest_O_Å": 2.699, "its_metals": "In at 1.91 Å (4 O), In at 2.05 Å (5 O)", "Bader_charge_e": -0.48}], "trapped_electrons": {"of_the_highest_filled_level": "Ga with 3 O has 19% (and gains 0.46 e), In with 4 O has 15% (and gains 0.33 e)", "closest_of_those_metals": "Ga–In at 2.66 Å, against 3.04 in the perfect film"}, "from_the_chosen_site_Å": 0.26, "film's_change": {"furthest_move": "Ga by 1.72 Å", "move_over_0.5_Å": "1 Ga, 6 O and 2 In", "bonds_broken": "3 In–O and 3 Ga–O", "bonds_made": "3 In–O and 1 Ga–O"}, "trapped_electrons'_Kohn–Sham_level_eV": {"r²SCAN": -0.39, "HSE06": -0.99, "DD-PBE0": -1.72, "HISS": -1.65}, "formation_energy_eV": {"r²SCAN": 6.43, "HSE06": 6.38, "DD-PBE0": 6.41, "HISS": 6.85}}, {"charge": "−1", "starting_structures": "72, of which 50 gave electrons to the conduction band, 4 went to another place or bonding and 2 trapped their charge elsewhere in the film", "hydrogen_is": "H on metal", "hydrogen": [{"nearest_O_Å": 2.798, "its_metals": "In at 2.01 Å (5 O), In at 2.02 Å (4 O), In at 2.41 Å (5 O)", "Bader_charge_e": -0.51}], "trapped_electrons": {"of_the_highest_filled_level": "Ga with 3 O has 18% (and gains 0.59 e), In with 4 O has 17% (and gains 0.58 e)", "closest_of_those_metals": "Ga–In at 2.78 Å, against 3.04 in the perfect film"}, "from_the_chosen_site_Å": 0.28, "film's_change": {"furthest_move": "O by 2.19 Å", "move_over_0.5_Å": "3 O", "bonds_broken": "3 In–O and 3 Ga–O", "bonds_made": "3 In–O"}, "atoms_within_3.5_Å_xyz": "H 0.00 0.00 0.00; In -1.19 -1.00 1.27; In 0.74 1.81 -0.49; In 0.48 -1.90 -1.41; O 2.17 1.49 0.95; O -1.08 -0.95 -2.42; O -2.80 0.12 0.22; O -0.89 -2.73 0.03; O -0.81 1.88 -2.03; O 2.48 -0.99 -1.22; In -2.42 0.56 -1.82; O 0.36 -1.81 2.49; O -1.59 0.67 2.57; O -0.66 3.13 0.45; In 3.24 -0.39 0.71", "H's_wavenumbers_cm⁻¹": [1204, 750, 715], "trapped_electrons'_Kohn–Sham_level_eV": {"r²SCAN": -0.37, "HSE06": -0.96, "DD-PBE0": -1.68, "HISS": -1.53, "HSE06, relaxed": -1.08}, "formation_energy_eV": {"r²SCAN": 5.17, "HSE06": 4.79, "DD-PBE0": 4.47, "HISS": 4.7, "HSE06, relaxed": 4.77}, "of_which_the_images'_correction_in_r²SCAN_eV": 0.1, "to_add_for_a_free_energy_eV": {"for its O, against 0.2 bar of O₂": {"100 °C": -0.38}, "for its H, against 0.05 bar of H₂": {"100 °C": 0.28}, "note": "Those two gases can't be in equilibrium together. In H₂, water sets a far lower potential for O, which wasn't calculated."}}], "level_(+1/−1)_from_the_conduction_edge_eV": {"r²SCAN": 1.02, "HSE06": 0.85, "DD-PBE0": 0.52, "HISS": 0.49, "HSE06, relaxed": 0.82}, "that_level_with_the_lower_forms_one_hop_away_eV": {"r²SCAN": 1.12, "HSE06": 1.01, "DD-PBE0": 0.67, "HISS": 0.6, "HSE06, relaxed": 0.97}, "stable_charge_at_the_conduction_edge,_before_any_hop": {"r²SCAN": "+1", "HSE06": "+1", "DD-PBE0": "+1", "HISS": "+1", "HSE06, relaxed": "+1"}, "those_methods_agree_on_it": true, "notes": ["At charge 0, in r²SCAN, the highest filled level lies over the conduction edge or within 0.6 eV of it, so in a larger cell the band may take its electrons.", "At charge 0, the program warns of unconfirmed_state in r²SCAN, HSE06, DD-PBE0, HISS and relaxed HSE06.", "At charge 0, relaxing in HSE06 led to another structure, with a move of 0.9 Å, so that has no value.", "At charge 0, the form given is a separate and much higher structure, and not the lowest charge's form with one electron fewer, so no level is taken from it.", "At charge −1, a start whose charge was trapped further off, and so doesn't count as this defect's, lay 0.6 eV lower in the search.", "At charge −1, the film doesn't go back once the defect is undone, but in r²SCAN stays 0.40 eV over where it began."], "note_on_the_runs": "A run of rough relaxations has up to four, with the time of all and the steps of the longest.", "run_times": ["rough r²SCAN relaxations of a search, in our DFT code, 14 runs (174 atoms): 44 to 305 s each on 8 vCPUs (AMD EPYC).", "relaxations with a learned potential, and not DFT, 2 runs (174 atoms): 7 to 8 s each on one shared H100.", "rough r²SCAN relaxations of a search, in our DFT code, 28 runs (174 atoms): 229 to 3,460 s each on 4 vCPUs (AMD EPYC, Intel Xeon).", "r²SCAN relaxation and single point, in our DFT code, 4 runs (174 atoms): 172 to 632 s each on 8 vCPUs (AMD EPYC, Intel Xeon).", "single points in HSE06, DD-PBE0, HISS, with the search for lower states, in our DFT code, 2 runs (174 atoms): 39 to 40 s each on one H200.", "HSE06 relaxation and single point, in our DFT code, 2 runs (174 atoms): 23 to 31 s each on one H200.", "r²SCAN force constants by finite differences, in our DFT code, 3 runs (174 atoms): 269 to 534 s each on 8 vCPUs (AMD EPYC, Intel Xeon).", "single points in HSE06, DD-PBE0, HISS, with the search for lower states, in our DFT code, 2 runs (174 atoms): 53 to 234 s each on one H100.", "HSE06 relaxation and single point, in our DFT code, 2 runs (174 atoms): 39 to 77 s each on one H100.", "the molecule O₂ in each method, in our DFT code (2 atoms): 58 s on one H200.", "the molecule H₂ in each method, in our DFT code (2 atoms): 136 s on one H200.", "r²SCAN relaxation and single point, in our DFT code (174 atoms): 18 s on one H200.", "single points in r²SCAN, HSE06, DD-PBE0, HISS, with the search for lower states, in our DFT code (174 atoms): 136 s on one H200.", "single points in HSE06, with the search for lower states, in our DFT code (174 atoms): 39 s on one H200."]}